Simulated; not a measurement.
{"formula": "Ca2AsP", "space_group": "P-6m2", "property": "band gap under pressure", "method": {"name": "r²SCAN+rVV10, from cells of slightly less and more volume with the shape and atoms relaxed, at 0 K", "program": "dft", "known_error": "In our tests of r²SCAN on nine mostly stiff crystals without moments, the gap's dE/d ln V was on average 1.0 eV from the measured one and its dE/dP 7 meV per GPa, though a soft crystal's error per GPa can be many times that."}, "caution": "Some of these results are doubtful; see the notes after them.", "values": {"gap_slope_with_pressure_meV_per_GPa": 17.8, "gap_slope_with_log_volume_eV": -0.92, "least_direct_gap_slope_with_log_volume_eV": -0.92, "hydrostatic_bulk_modulus_GPa": 51.8}, "structure": {"cell": {"a": 4.532, "c": 11.193}, "sites": [["Ca", "1a", 0, 0, 0], ["Ca", "1d", "1/3", "2/3", 0.5], ["Ca", "2i", "2/3", "1/3", 0.2441], ["As", "2g", 0, 0, 0.3848], ["P", "2h", "1/3", "2/3", 0.1039]], "relaxed_in": "r²SCAN+rVV10", "starting_structure": "a calculated one from the Alexandria database"}, "ground_state": {"method": "r²SCAN+rVV10", "program": "dft", "energy_above_hull_meV_per_atom": 17, "band_gap_eV": 0.39, "magnetic_order": "none"}, "notes_on_the_results": {"notes": ["With 1% less and more volume (steps of 0.01 in ln V), and the shape and atoms relaxed, the pressure changes by +0.53 and −0.51 GPa, which is a bulk modulus of 51.8 GPa. Each 1% of volume changes a by 0.29% and c by 0.43%.", "The r²SCAN+rVV10 gap changes by +9 meV when squeezed and by −10 meV when stretched, so dE/d ln V is −0.92 eV and dE/dP is 17.8 meV per GPa.", "The gap stays direct, so the least direct gap has nearly the same slope.", "A slope of under 1 eV in the volume is within the method's error, so even its sign is unsure.", "The remaining notes are on the crystal's structure and ground state.", "In r²SCAN+rVV10, a gap as narrow as this crystal's is often half the real one, or less."]}, "run_times": {"this_property": ["r²SCAN+rVV10 relaxation in a fixed cell, 5 runs (8 atoms, 256 k-points): from 5 s (1 step) to 14 s (4 steps) on 16 vCPUs (AMD EPYC), summing to 39 s.", "r²SCAN+rVV10 single point with band energies, 3 runs (8 atoms, 147 k-points, bands at 40 k-points): 15 to 16 s each on 4 vCPUs (Intel Xeon), summing to 47 s.", "Together these used 14 vCPU-minutes."]}}